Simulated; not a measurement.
{"material": "Pnma NiSi(001) on Pnma Co₂Si(001)", "family": "joints between two conductors", "design": {"substrate": "Co2Si", "film": "NiSi", "fit": 1}, "method": "One abrupt interface between two stoichiometric slabs in vacuum, at 0 K, with the film strained to the substrate. Indices are on the axes of each space group's standard setting. Each crystal was relaxed beforehand in r²SCAN+rVV10 in VASP. The learned potential PET-MAD ranked its faces and endings, and with D3 chose the arrangement, and but for magnetic metals and some other magnets set the film's thinning and inner displacements and each slab's far face, which DFT holds as they are. r²SCAN+rVV10 in our DFT code (PAW, 480 eV, dipole correction) relaxed up to 6 Å on each side of the interface, and the same atoms of each slab alone, for up to three pairs of endings. The values are those of the pair with the highest work of separation less the cost of its two cuts, which is the potential's less what the bare slabs gain in DFT.", "check_against_measurements": {"summary": "The works were compared with published values for 30 pairs. The 6 pairs of solid elements, whose values rest on estimated surface energies, were 0.27 J/m² off (root mean square), but the 24 of a metal on a carbide, nitride or boride, mostly measured as liquid drops and then raised by 28% (the median by which the solid metals' calculated surface energies exceed their liquids' measured surface tensions), were 1.3 J/m² too high on average, and their differences hardly beat predicting none (1.15 against 1.26 J/m²). The work functions of 41 faces, nearly all of elements, were 0.31 eV off, and 0.11 eV too low on average. Works between other compounds, and the distance, are unchecked. About a fifth of the library was added after this comparison: most of its magnets, ordered alloys and semimetals, every crystal of over 24 atoms, and those with Pr, Nd or a noble gas.", "properties": {"work of separation": {"bar": "missed, with an error in a change of 1.18 J/m², against a bar of 0.45 and 1.44 for predicting no change", "least_change_taken_as_resolved": "1.45 J/m²"}, "contact potential": {"bar": "missed, with an error in a change of 0.41 eV, against a bar of 0.30 and 0.82 for predicting no change", "least_change_taken_as_resolved": "0.45 eV"}}}, "warnings": ["Co₂Si is taken to have no magnetic order, and so has no spin here, whether or not r²SCAN would give it a moment.", "Nothing tests how far the two crystals would react in time, or whether this interface could be grown. Other faces, endings or oxygen contents can give very different values."], "substrate": {"formula": "Co2Si", "space_group": "Pnma", "lattice_lengths_A": [4.798, 3.659, 6.982], "face": "(001)", "cells_in_the_ending": 1, "outer_planes_before_relaxing": "CoSi, Co at 1.1 Å, Co at 1.5 Å, CoSi at 2.4 Å", "on_the_relaxed_bare_face": "each element's outermost atom lies at a depth of 0.0 Å for Co and 0.2 Å for Si", "bare_work_function_eV": 4.78}, "film": {"formula": "NiSi", "space_group": "Pnma", "lattice_lengths_A": [5.109, 3.329, 5.567], "face": "(001)", "cells_in_the_ending": 1, "outer_planes_before_relaxing": "Si, Ni at 0.6 Å, Ni at 1.3 Å, Si at 1.9 Å", "on_the_relaxed_bare_face": "each element's outermost atom lies at a depth of 0.0 Å for Si and 0.6 Å for Ni", "note": "The lattice lengths are the unstrained crystal's, and the bare levels the strained film's.", "bare_work_function_eV": 4.56}, "fit": "3 cells of NiSi(001) on 3 of Co₂Si(001), with [1-10] along [1-10], in 52.7 Å² and 132 atoms; the film is strained by +4.3% and −1.1% in the plane and −2.3% along its normal", "values": {"work_of_separation_J_per_m2": 3.96, "shortest_distance_across_A": 2.19, "contact_potential_eV": -0.23}, "standard_errors": {}, "definitions": {"work_of_separation_J_per_m2": "The energy to part the interface into two relaxed slabs, with the film still strained.", "shortest_distance_across_A": "The shortest distance between an atom of the substrate and one of the film.", "contact_potential_eV": "The film's work function less the substrate's, on the bare faces that join."}, "search": ["the learned potential PET-MAD, with D3's dispersion, relaxed 32 placings, and has a work of separation of 4.25 J/m² for this one", "Co₂Si ends, before relaxing and in one cell of its face, in CoSi, Co at 1.1 Å, Co at 1.5 Å, CoSi at 2.4 Å", "NiSi ends, before relaxing and in one cell of its face, in Si, Ni at 0.6 Å, Ni at 1.3 Å, Si at 1.9 Å"], "other_endings": [], "bonding": "shortest distance across 2.19 Å (Si–Co, the film's atom first); contacts within 1.17 times their covalent radii and 0.7 Å of both atoms' shortest: Si–Co 24.7 per nm² at 2.19–2.56 Å, Ni–Si 5.7 per nm² at 2.25–2.40 Å, Si–Si 3.8 per nm² at 2.39–2.46 Å, Ni–Co 15.2 per nm² at 2.43–2.70 Å", "structure": {"cell_A": [[3.659, 4.798, 0.0], [-7.319, 4.798, 0.0], [0.0, 0.0, 40.32]], "symbols": "Co Si Co Co Si Co Co Si Co Co Si Co Co Si Co Co Si Co Co Si Co Co Si Co Co Si Co Co Si Co Co Si Co Co Si Co Co Si Co Co Si Co Co Si Co Co Si Co Co Si Co Co Si Co Co Si Co Co Si Co Co Si Co Co Si Co Co Si Co Co Si Co Si Ni Ni Si Si Ni Ni Si Si Ni Ni Si Si Ni Ni Si Si Ni Ni Si Si Ni Ni Si Si Ni Ni Si Si Ni Ni Si Si Ni Ni Si Si Ni Ni Si Si Ni Ni Si Si Ni Ni Si Si Ni Ni Si Si Ni Ni Si Si Ni Ni Si", "substrate_atoms": 72, "positions_from_the_learned_potential_A": [[-2.75, 6.2, 7.13], [-2.75, 8.53, 7.28], [-0.92, 4.98, 8.04], [-0.92, 7.41, 8.4], [-2.75, 6.3, 9.31], [-2.75, 8.77, 9.58], [-0.92, 5.61, 10.42], [-4.57, 3.32, 10.7], [-2.74, 7.02, 11.52], [-6.4, 4.62, 11.95], [-0.91, 5.75, 12.71], [-4.57, 3.22, 13.0], [-2.74, 6.37, 13.9], [-2.74, 8.64, 14.19], [-0.91, 4.98, 14.95], [-0.92, 7.39, 15.41], [-2.76, 6.29, 16.2], [-2.74, 8.76, 16.56], [-0.93, 5.66, 17.29], [-4.55, 3.38, 17.73], [-2.74, 7.06, 18.56], [-6.46, 4.67, 19.16], [-0.79, 5.97, 19.52], [-4.23, 3.44, 20.11], [0.91, 1.4, 7.13], [0.91, 3.73, 7.28], [-4.58, 4.98, 8.04], [-4.58, 7.41, 8.4], [0.91, 1.5, 9.31], [0.91, 3.97, 9.58], [-4.58, 5.61, 10.42], [-4.57, 8.12, 10.7], [0.92, 2.22, 11.52], [0.91, 4.62, 11.95], [-4.57, 5.75, 12.71], [-4.57, 8.02, 13.0], [0.91, 1.57, 13.9], [0.91, 3.84, 14.19], [-4.59, 4.98, 14.96], [-4.58, 7.39, 15.42], [0.9, 1.41, 16.17], [0.93, 3.97, 16.46], [-4.56, 5.63, 17.33], [-4.57, 8.15, 17.74], [0.93, 2.17, 18.38], [0.77, 4.5, 18.81], [-4.42, 5.74, 19.54], [-4.74, 7.91, 20.11], [0.91, 6.2, 7.13], [-2.75, 3.73, 7.28], [2.74, 4.98, 8.04], [-0.92, 2.61, 8.4], [0.91, 6.3, 9.31], [-2.75, 3.97, 9.58], [-0.92, 0.81, 10.42], [-0.91, 3.32, 10.7], [-2.74, 2.22, 11.52], [-2.74, 4.62, 11.95], [-0.91, 0.95, 12.71], [-0.91, 3.22, 13.0], [0.91, 6.37, 13.9], [-2.74, 3.84, 14.19], [2.75, 4.97, 14.98], [-0.91, 2.57, 15.38], [0.94, 6.24, 16.18], [-2.76, 3.99, 16.44], [-0.92, 0.8, 17.43], [-0.92, 3.32, 17.55], [-2.76, 2.18, 18.41], [-2.6, 4.65, 18.77], [2.35, 5.57, 19.79], [-1.03, 3.04, 19.79], [-3.95, 3.96, 33.19], [-1.95, 2.82, 32.92], [0.54, 3.63, 32.27], [-1.55, 4.75, 31.86], [-2.7, 2.59, 30.77], [-4.82, 3.69, 30.31], [-2.36, 4.51, 29.62], [-0.21, 3.4, 29.09], [-3.97, 3.96, 28.13], [-1.82, 2.85, 27.6], [0.62, 3.66, 26.92], [-1.53, 4.76, 26.39], [-2.66, 2.56, 25.45], [-4.82, 3.73, 24.86], [-2.38, 4.39, 24.21], [-0.19, 3.4, 23.55], [-3.93, 3.7, 22.62], [-1.78, 2.69, 22.14], [0.58, 4.04, 21.37], [-2.19, 4.59, 21.0], [-5.17, 7.16, 33.19], [-3.17, 6.02, 32.92], [-0.68, 6.83, 32.27], [-2.77, 7.95, 31.86], [-3.92, 5.79, 30.77], [1.28, 2.1, 30.31], [-3.58, 7.71, 29.62], [-1.43, 6.6, 29.09], [-5.19, 7.16, 28.13], [-3.04, 6.05, 27.6], [-0.6, 6.85, 26.92], [-2.75, 7.96, 26.39], [-3.87, 5.81, 25.36], [1.29, 2.16, 24.83], [-3.62, 7.79, 24.22], [-1.56, 6.54, 23.87], [-5.17, 7.4, 22.55], [-3.23, 6.07, 22.41], [-0.87, 6.44, 21.72], [-2.65, 7.85, 20.93], [0.93, 5.56, 33.19], [2.93, 4.42, 32.92], [-5.56, 5.23, 32.27], [-0.33, 1.55, 31.86], [2.17, 4.19, 30.77], [0.06, 5.29, 30.31], [-1.14, 1.31, 29.62], [-6.31, 5.0, 29.09], [0.91, 5.56, 28.13], [3.06, 4.45, 27.6], [-5.48, 5.25, 26.92], [-0.31, 1.56, 26.39], [2.23, 4.23, 25.45], [0.09, 5.24, 24.94], [-1.1, 1.33, 24.22], [-6.35, 5.06, 23.63], [0.89, 5.61, 22.86], [3.03, 4.8, 21.96], [-5.4, 5.16, 21.57], [0.62, 1.87, 20.63]], "relaxed_positions_A": [[-2.75, 6.2, 7.13], [-2.75, 8.53, 7.28], [-0.92, 4.98, 8.04], [-0.92, 7.41, 8.4], [-2.75, 6.3, 9.31], [-2.75, 8.77, 9.58], [-0.92, 5.61, 10.42], [-4.57, 3.32, 10.7], [-2.74, 7.02, 11.52], [-6.4, 4.62, 11.95], [-0.91, 5.75, 12.71], [-4.57, 3.22, 13.0], [-2.74, 6.37, 13.9], [-2.74, 8.64, 14.19], [-0.92, 5.0, 14.97], [-0.92, 7.41, 15.42], [-2.77, 6.28, 16.2], [-2.74, 8.77, 16.56], [-0.94, 5.69, 17.32], [-4.56, 3.41, 17.79], [-2.76, 7.07, 18.58], [-6.49, 4.69, 19.19], [-0.82, 6.02, 19.55], [-4.21, 3.47, 20.18], [0.91, 1.4, 7.13], [0.91, 3.73, 7.28], [-4.58, 4.98, 8.04], [-4.58, 7.41, 8.4], [0.91, 1.5, 9.31], [0.91, 3.97, 9.58], [-4.58, 5.61, 10.42], [-4.57, 8.12, 10.7], [0.92, 2.22, 11.52], [0.91, 4.62, 11.95], [-4.57, 5.75, 12.71], [-4.57, 8.02, 13.0], [0.91, 1.57, 13.9], [0.91, 3.84, 14.19], [-4.58, 5.0, 14.97], [-4.58, 7.41, 15.42], [0.91, 1.42, 16.18], [0.94, 3.99, 16.47], [-4.57, 5.64, 17.36], [-4.58, 8.18, 17.74], [0.94, 2.17, 18.41], [0.75, 4.53, 18.85], [-4.45, 5.74, 19.58], [-4.76, 7.95, 20.1], [0.91, 6.2, 7.13], [-2.75, 3.73, 7.28], [2.74, 4.98, 8.04], [-0.92, 2.61, 8.4], [0.91, 6.3, 9.31], [-2.75, 3.97, 9.58], [-0.92, 0.81, 10.42], [-0.91, 3.32, 10.7], [-2.74, 2.22, 11.52], [-2.74, 4.62, 11.95], [-0.91, 0.95, 12.71], [-0.91, 3.22, 13.0], [0.91, 6.37, 13.9], [-2.74, 3.84, 14.19], [2.75, 4.99, 14.99], [-0.91, 2.59, 15.4], [0.93, 6.26, 16.19], [-2.77, 3.99, 16.46], [-0.91, 0.83, 17.44], [-0.92, 3.35, 17.58], [-2.75, 2.19, 18.43], [-2.59, 4.66, 18.82], [2.35, 5.58, 19.81], [-0.99, 3.02, 19.8], [-3.94, 3.9, 33.29], [-1.94, 2.76, 33.02], [0.55, 3.57, 32.37], [-1.54, 4.69, 31.96], [-2.69, 2.53, 30.87], [-4.81, 3.63, 30.41], [-2.35, 4.45, 29.73], [-0.2, 3.34, 29.19], [-3.96, 3.9, 28.23], [-1.81, 2.79, 27.7], [0.63, 3.59, 27.02], [-1.52, 4.7, 26.49], [-2.65, 2.5, 25.54], [-4.83, 3.68, 24.94], [-2.36, 4.33, 24.31], [-0.14, 3.34, 23.64], [-3.87, 3.68, 22.67], [-1.69, 2.62, 22.19], [0.59, 3.99, 21.46], [-2.1, 4.54, 21.05], [-5.16, 7.1, 33.29], [-3.16, 5.96, 33.02], [-0.67, 6.77, 32.37], [-2.76, 7.89, 31.96], [-3.91, 5.73, 30.87], [1.29, 2.03, 30.41], [-3.57, 7.65, 29.73], [-1.42, 6.54, 29.19], [-5.18, 7.1, 28.23], [-3.03, 5.99, 27.7], [-0.59, 6.79, 27.02], [-2.74, 7.9, 26.49], [-3.86, 5.73, 25.47], [1.31, 2.06, 24.92], [-3.62, 7.69, 24.32], [-1.53, 6.48, 23.9], [-5.07, 7.34, 22.56], [-3.17, 5.99, 22.44], [-0.84, 6.44, 21.76], [-2.68, 7.8, 20.95], [0.94, 5.5, 33.29], [2.94, 4.36, 33.02], [-5.55, 5.17, 32.37], [-0.32, 1.49, 31.96], [2.18, 4.13, 30.87], [0.07, 5.23, 30.41], [-1.13, 1.25, 29.73], [-6.3, 4.94, 29.19], [0.92, 5.5, 28.23], [3.07, 4.39, 27.7], [-5.47, 5.19, 27.02], [-0.3, 1.5, 26.49], [2.24, 4.15, 25.53], [0.1, 5.19, 25.03], [-1.08, 1.28, 24.3], [-6.37, 4.97, 23.67], [0.88, 5.6, 22.92], [3.01, 4.8, 21.98], [-5.41, 5.11, 21.62], [0.64, 1.85, 20.69]], "largest_force_eV_per_A": 0.022}, "notes_on_the_results": {"warnings": ["Co₂Si relaxed to a volume 6% under that of the measured structure from which it started."]}, "run_times": ["structure search with the learned potential PET-MAD and D3 (132 atoms): 226 s on 16 vCPUs (AMD EPYC).", "r²SCAN+rVV10 relaxation of a slab in our DFT code, 3 runs (60 to 132 atoms): 75 to 571 s each on 16 vCPUs (Intel Xeon).", "r²SCAN+rVV10 single point of a slab in our DFT code, 3 runs (60 to 132 atoms): 100 to 631 s each on 16 vCPUs (AMD EPYC, Intel Xeon)."]}